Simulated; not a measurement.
{"formula": "AgAuBr2Cl2", "space_group": "C2/c", "property": "relaxed structure and formation energy", "method": {"name": "r²SCAN+rVV10", "program": "dft", "known_error": "On layered crystals in our tests, it missed measured formation enthalpies by 0.08 eV per atom and volumes by 1.9% on average. Its competing phases and elements may have used any of our builds. Put on one zero, their energies agreed within 0.13 meV per atom in nine of ten, but about one magnetic run in fifty ended in another state."}, "notes": ["The values with spin–orbit coupling rest on a further run, with no atom moved. All the others leave it out.", "The hull is built from a list of measured and predicted phases of these elements, in the same method. Most of those were relaxed by a learned potential and then loosely by DFT, which in a few left the potential's cell as it was.", "In our tests the cohesive energies of 22 transition metals missed by 0.4 eV per atom on average, and a compound carries its elements' errors in proportion.", "The formation energy is relative to fcc Ag, fcc Au, solid Br₂ and Cl₂ molecules.", "Our list of phases has no other structure of this formula, so none was compared.", "r²SCAN+rVV10 puts Cu's and Ag's filled d levels too high, so such a compound's gap is typically 1 to 2 eV too narrow, and can close."], "values": {"formation_energy_eV_per_atom": -0.435, "energy_above_hull_meV_per_atom": 0, "cohesive_energy_eV_per_atom": 2.53, "band_gap_eV": 0.76, "gap_is_direct": false, "least_direct_gap_eV": 0.87, "density_g_per_cm3": 5.74, "volume_Å3_per_atom": 25.8, "magnetic_order": "none", "formation_energy_with_spin_orbit_eV_per_atom": -0.439, "band_gap_with_spin_orbit_eV": 0.78, "least_direct_gap_with_spin_orbit_eV": 0.88, "dimensions_of_bonding": 2, "is_polar": false, "nearest_neighbours_Å": {"Au–Cl": 2.31, "Au–Br": 2.46, "Ag–Cl": 2.7}, "neighbours": {"Ag": "4 Cl (2 at 2.70 and 2 at 2.97 Å) and 2 Br at 2.78 Å [AgCl₄Br₂ octahedron, angles 72 to 108°]", "Au": "2 Cl at 2.31 Å and 4 Br (2 at 2.46 and 2 at 3.41 Å) [AuCl₂Br₂ square]", "Br": "2 Au at 2.46 and 3.41 Å and 1 Ag at 2.78 Å", "Cl": "1 Au at 2.31 Å and 2 Ag at 2.70 and 2.97 Å"}, "shortest_distances_of_other_pairs_Å": {"Ag–Au": 3.84}, "lowest_mixture_of_other_formulas": [{"formula": "AgAuBr4", "space_group": "C2/c", "share_of_atoms": 0.5, "formation_energy_eV_per_atom": -0.293, "structure_is_by_analogy": true}, {"formula": "AgAuCl4", "space_group": "C2/c", "share_of_atoms": 0.5, "formation_energy_eV_per_atom": -0.574, "structure_is_from": "the Materials Project"}], "energy_above_that_mixture_meV_per_atom": -1}, "structure": {"cell": {"a": 12.76, "b": 4.107, "c": 13.23, "beta": 116.72}, "sites": [["Ag", "4e", 0, 0.5271, 0.25], ["Au", "4a", 0, 0, 0], ["Br", "8f", 0.1441, 0.3355, 0.1542], ["Cl", "8f", 0.117, 0.0177, 0.9081]], "relaxed_in": "r²SCAN+rVV10", "before_relaxation": {"source": "a calculated one, made by putting other elements into a structure from the Materials Project or the Crystallography Open Database and relaxing it with the learned potential PET-OMat", "space_group": "C2/c", "cell": {"a": 13.539, "b": 4.448, "c": 13.457, "beta": 116.07}, "sites": [["Ag", "4e", 0, 0.4942, 0.25], ["Au", "4a", 0, 0, 0], ["Br", "8f", 0.1313, 0.3078, 0.1558], ["Cl", "8f", 0.1071, 0.073, 0.9069]]}}, "notes_on_the_results": {"notes": ["DFT reaches this structure both by itself and after a learned potential has taken the relaxation's first steps. No distortion of lower symmetry was looked for, except any that an order of spins or orbitals brings, so the crystal may be unstable against one.", "Through its 2 Br and 4 Cl, Ag shares edges with 2 Ag and 4 Au. Through its 4 Br and 2 Cl, Au shares edges with 4 Ag and 2 Au.", "The strongest bonds, judged by their lengths, form layers, and the shortest contact between those is Br–Br at 3.43 Å.", "No lower state came from starting with parallel or opposed spins.", "The band gap is indirect, from a point near k = (0, 0.16, 0) to the zone-boundary point k = (1, 0, 0). The least direct gap lies at the zone-boundary point k = (1, 0, 0). Here k is in the reciprocal axes of the conventional cell."]}, "run_times": {"relaxation_and_ground_state": ["r²SCAN+rVV10 single point, 5 runs (12 atoms): from 9 s (40 k-points, light settings) to 21 s (30 k-points, spin-polarised) on 4 vCPUs (Intel Xeon), summing to 70 s.", "r²SCAN+rVV10 single point, 3 runs: from 6 s to 10 s (both of those: 12 atoms, 192 k-points) on 16 vCPUs, summing to 22 s.", "r²SCAN+rVV10 relaxation, 4 runs (12 atoms): from 4 s (135 k-points, 2 steps) to 14 s (30 k-points, 6 steps) on 16 vCPUs, summing to 35 s.", "r²SCAN+rVV10 single point with band energies, 2 runs (12 atoms, 100 k-points): 4 s (bands at 14 k-points) and 46 s (bands at 127 k-points) on 16 vCPUs.", "r²SCAN+rVV10+SOC single point with band energies (12 atoms, 40 k-points, bands at 11 k-points): 9 s on 16 vCPUs (AMD EPYC).", "Together these used 36 vCPU-minutes."]}}